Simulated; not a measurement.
{"formula": "Ag3HfS4", "space_group": "P-43m", "property": "optical response and colour of a metal", "method": {"name": "r²SCAN+rVV10", "program": "dft", "known_error": "In our tests on 21 metals, its reflectance near 633 nm missed the measured one by 4 percentage points in the median, but by 19 to 28 in copper, TiN and AuAl₂, and in an earlier test by 38 in VN."}, "notes": ["The spectrum is that of independent particles, without local fields or spin–orbit coupling. The free electrons' damping isn't calculated, but taken as 0.1 eV. The transitions between bands are smeared by 0.1 eV, and their lifetimes, which would smooth peaks and dips, are left out.", "A reflectance is a flat surface's at normal incidence, and the colour is that of its mirror reflection in daylight. They and ε are means over polarisations. The film is free-standing and has that mean ε, and the sunlight is AM1.5G. The sphere is far smaller than the wavelength, and a value for a range is a mean over photon energy. The dip is the lowest clear local minimum from 390 to 750 nm, and its place is only rough.", "r²SCAN+rVV10 puts the filled d bands of Ag too high, so any transitions from them begin too low, in a true metal by some tenths of an eV.", "The lowest plasmon is taken as the first energy at which ε₁ rises through zero with an ε₂ under 2, or under 5 if that zero is sharp. The strongest peak of energy loss can lie far higher."], "structure": {"cell": {"a": 6.044}, "sites": [["Ag", "3c", 0, 0.5, 0.5], ["Hf", "1b", 0.5, 0.5, 0.5], ["S", "4e", 0.2711, 0.2711, 0.2711]], "relaxed_in": "r²SCAN+rVV10", "starting_structure": "a guess, made by putting other elements into a known structure and scaling its cell"}, "values": {"unscreened_plasma_energy_of_free_electrons_eV": 1.94, "lowest_plasmon_eV": 0.87, "interband_onset_eV": null, "width_of_clear_window_above_plasmon_eV": 0.38, "reflectance_percent": {"450 nm": 17, "550 nm": 14, "633 nm": 9, "650 nm": 9}, "permittivity_at_633_nm": {"ε1": 3.5, "ε2": 0.43}, "dip_in_reflectance": {"wavelength_nm": 660, "reflectance_percent": 9}, "interband_ε2": {"0.5 eV": 3.7, "0.75 eV": 0.07, "1 eV": 0.01, "1.25 eV": 1.0, "1.5 eV": 2.7, "2 eV": 0.27, "3 eV": 1.1, "5 eV": 4.8}, "colour_CIELAB": {"L*": 43, "a*": -4, "b*": -10, "C*": 10}, "sunlight_absorbed_by_an_opaque_piece_percent": 81, "daylight_through_a_10_nm_film_percent": 93, "absorption_of_a_small_sphere_in_water_um2_per_um3": {"400 to 700 nm": 2.4, "700 to 1350 nm": 4.5}, "mean_interband_ε2_from_800_to_2500_nm": 1.1}, "ground_state": {"method": "r²SCAN+rVV10", "program": "dft", "energy_above_hull_meV_per_atom": 208, "magnetic_order": "none"}, "notes_on_the_results": {"notes": ["With the transitions between bands, the lowest plasmon lies at 0.87 eV, where the mean ε₁ rises through zero and ε₂, with the free electrons' part, is 0.56.", "Up to 8 eV, the mean ε₂ of the transitions between bands has 5 peaks, of which the lowest in energy and the most prominent are 3.0 at 1.4 eV, 9.2 at 4.4 eV, 6.8 at 5.3 eV and 4.0 at 6.7 eV. It is already over 1 at 0.3 eV, the lowest energy that is looked at, so no onset is given. But it falls under 1 higher up. Counting only energies below 5 eV, it stays there longest from 1.82 eV, and that stretch ends at 2.80 eV. It stays under 1 from the plasmon up to 1.25 eV, which is a clear window of 0.38 eV.", "Between 0.5 and 5 eV, a small sphere of it in water absorbs with its most prominent peak at 0.72 eV, where its cross-section for each volume is 66 μm² per μm³ and ε is −3.3 + 1.1i. The sphere's plasmon needs ε₁ near −3.5 and a small ε₂."]}, "run_times": {"this_property": ["r²SCAN+rVV10 single point with independent-particle optics (8 atoms, 7×7×7 k-mesh, 66 empty bands): 7.0 min on 4 vCPUs (AMD EPYC)."]}}